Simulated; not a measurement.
{"formula": "CeMg4N4", "space_group": "C2/m", "property": "refractive index and optical absorption", "method": {"name": "r²SCAN by independent particles, moved to HSE06's gap, without excitons, local fields, phonons or spin–orbit coupling", "program": "dft", "known_error": "In our tests on 54 crystals with direct gaps over 1.2 eV, it missed the refractive index measured below the gap by 3% on average, while Abbe numbers were about a quarter too high, and absorption near the edge was often only half the measured."}, "notes": ["r²SCAN misplaces the f levels of Ce, so the transitions from or to them are unreliable.", "The onsets share the error of HSE06's gap. In our three tests on gaps that end in an empty f level, HSE06 without spin–orbit coupling lay 0 to 1.1 eV above the measured optical gap.", "Coordinates of k are in the reciprocal axes of the conventional cell.", "The remaining notes are on the crystal's structure and ground state.", "The gap in r²SCAN is typically 20 to 30% too narrow, by our tests."], "values": {"refractive_index_at_long_wavelengths": 2.48, "electronic_permittivity": 6.13, "refractive_index_at_589_nm": 2.71, "refractive_index_at_589_nm_by_polarisation": {"at 25° from c": 2.64, "at 58° from a": 2.73, "along b": 2.78}, "birefringence_at_long_wavelengths": 0.098, "birefringence_at_589_nm": 0.139, "abbe_number": null, "onset_of_direct_absorption_at_1_per_μm_eV": 2.66, "onset_above_band_gap_eV": 0.41, "onset_of_direct_absorption_at_10_per_μm_eV": 2.91, "direct_absorption_at_589_nm_per_μm": 0, "efficiency_of_an_ideal_solar_cell_0.5_μm_thick_by_direct_absorption_percent": 8.1}, "structure": {"cell": {"a": 10.801, "b": 3.323, "c": 8.027, "beta": 122.9}, "sites": [["Ce", "2a", 0, 0, 0], ["Mg", "4i", 0.1985, 0, 0.8121], ["Mg", "4i", 0.3669, 0, 0.618], ["N", "4i", 0.2262, 0, 0.3102], ["N", "4i", 0.4133, 0, 0.1246]], "relaxed_in": "r²SCAN", "starting_structure": "a calculated one from the Alexandria database"}, "ground_state": {"method": "r²SCAN", "program": "dft", "energy_above_hull_meV_per_atom": 88, "magnetic_order": "none"}, "notes_on_the_results": {"notes": ["Every transition is moved up by 0.75 eV, which makes the least direct gap 2.60 eV, as in HSE06. The band gap in HSE06 is 2.25 eV, and without phonons nothing is absorbed between the two.", "The transition across r²SCAN's least direct gap, at a point near k = (0.58, 0.2, −0.62), is weak: its Kane energy 2|p|²/m is 0.01 eV, as a mean over polarisations. The first transition at that point whose mean Kane energy is 1 eV or more lies 2.45 eV higher.", "Some polarisation reaches 1 per μm at 2.63 eV, and at 2.73 eV all of them do, a spread of 0.10 eV. The first polarisation lies at 18° from c and the last nearly perpendicular to the ab plane, 55° apart.", "Up to 10 eV, the mean ε₂, smoothed by 0.1 eV, has peaks of 5.9 at 3.3 eV, 6.8 at 4.6 eV and 5.2 at 7.2 eV.", "The mean index rises by 0.2992 from 656 to 486 nm, for an Abbe number of 5.7, which doesn't count, since the crystal absorbs at or near those wavelengths.", "Sunlight (AM1.5G) offers 9.8 mA/cm² above the band gap of 2.25 eV, of which a film 500 nm thick on a mirror, with no reflection at its front, absorbs 4.6 by direct transitions. With only the radiative loss of a perfect absorber with that gap, a film's efficiency would be 8.1%. With so indirect a gap a real film also absorbs with a phonon's help, as silicon does, and could be far more efficient."]}, "run_times": {"this_property": ["HSE06 single point with band energies (9 atoms, 81 k-points, bands at 10 k-points): 2.0 min on 16 vCPUs (Intel Xeon).", "r²SCAN single point with independent-particle optics (9 atoms, 144 k-points, 75 bands, k·p interpolation between the k-points): 48 s on 4 vCPUs (Intel Xeon).", "r²SCAN single point with independent-particle optics (9 atoms, 144 k-points, 1 k-point for the optics, 26 empty bands): 14 s on 4 vCPUs (Intel Xeon).", "Together these used 37 vCPU-minutes."]}}